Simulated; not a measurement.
{"formula": "NbMnP2", "space_group": "Pnma", "property": "relaxed structure and formation energy", "method": {"name": "r²SCAN", "program": "dft", "known_error": "On magnetic metals in our tests, it missed measured formation enthalpies by 0.08 eV per atom and volumes by 2% on average. Its competing phases and elements may have used any of our builds. Put on one zero, their energies agreed within 0.13 meV per atom in nine of ten, but about one magnetic run in fifty ended in another state."}, "notes": ["A learned potential took the relaxation's first steps, and DFT finished it. No distortion of lower symmetry was looked for, except any that an order of spins or orbitals brings, so the crystal may be unstable against one.", "The hull is built from a list of measured and predicted phases of these elements, in the same method. Most of those were relaxed by a learned potential and then loosely by DFT, which in a few left the potential's cell as it was.", "In our tests the cohesive energies of 22 transition metals missed by 0.4 eV per atom on average, and a compound carries its elements' errors in proportion.", "A label such as P1 counts that element's sites, in the structure's order.", "The formation energy is relative to bcc Nb, antiferromagnetic δ-Mn (lower in r²SCAN than its usual form) and black P (measured enthalpies usually start from red P or else from white P, which lies higher).", "Our list of phases has no other structure of this formula, so none was compared.", "r²SCAN can give a metal moments that are too large, or that the real one lacks, and can choose the wrong order."], "caution": "Some of these results are doubtful; see the notes after them.", "structure": {"cell": {"a": 5.645, "b": 3.37, "c": 12.329}, "sites": [["Nb", "4c", -0.0013, 0.25, 0.1685], ["Mn", "4c", 0.009, 0.25, 0.4102], ["P", "4c", 0.1632, 0.25, 0.6965], ["P", "4c", 0.2045, 0.25, 0.961]], "relaxed_in": "r²SCAN", "before_relaxation": {"source": "a calculated one from the Alexandria database", "space_group": "Pnma", "cell": {"a": 5.513, "b": 3.341, "c": 12.351}, "sites": [["Nb", "4c", 0.0054, 0.25, 0.1695], ["Mn", "4c", 0.0086, 0.25, 0.4153], ["P", "4c", 0.1467, 0.25, 0.6919], ["P", "4c", 0.1995, 0.25, 0.9633]]}}, "values": {"formation_energy_eV_per_atom": -0.79, "energy_above_hull_meV_per_atom": 42, "cohesive_energy_eV_per_atom": 4.9, "band_gap_eV": 0.0, "states_at_fermi_level_per_eV_per_atom": 0.29, "unenhanced_sommerfeld_coefficient_mJ_per_K2_per_mol_of_atoms": 0.69, "density_g_per_cm3": 5.94, "volume_Å3_per_atom": 14.66, "magnetic_order": "antiferromagnetic", "kind_of_order_is_decided_in_this_method": true, "net_moment_μB_per_formula_unit": 0.0, "dimensions_of_bonding": 3, "is_polar": false, "nearest_neighbours_Å": {"Mn–P": 2.34, "Nb–P": 2.54}, "neighbours": {"Nb": "7 P at 2.54 to 2.81 Å, 3 Mn (1 at 2.93, 1 at 2.98 and 1 at 3.04 Å) and 4 Nb (2 at 3.37 and 2 at 3.47 Å)", "Mn": "5 P (1 at 2.34, 2 at 2.35 and 2 at 2.42 Å), 2 Mn at 2.78 Å and 3 Nb (1 at 2.93, 1 at 2.98 and 1 at 3.04 Å) [MnP₅ square pyramid]", "P1": "2 Mn at 2.35 Å and 4 Nb (2 at 2.54 and 2 at 2.57 Å)", "P2": "3 Mn (1 at 2.34 and 2 at 2.42 Å) and 3 Nb (2 at 2.59 and 1 at 2.81 Å)"}, "lowest_mixture_of_other_formulas": [{"formula": "MnP", "space_group": "Pnma", "share_of_atoms": 0.5, "formation_energy_eV_per_atom": -0.558, "structure_is_from": "the Materials Project"}, {"formula": "NbP", "space_group": "I4_1md", "share_of_atoms": 0.5, "formation_energy_eV_per_atom": -1.107, "structure_is_from": "the Materials Project"}], "energy_above_that_mixture_meV_per_atom": 42}, "notes_on_the_results": {"notes": ["The states at the Fermi level are averaged over about 0.1 eV. Its bands overlap so little that this average may be what gives it most of them, so they and the Sommerfeld coefficient are only rough.", "Through its 7 P, Nb shares faces with 2 Nb and 1 Mn, edges with 4 Nb and 2 Mn, and corners with 4 Nb and 10 Mn. Through its 5 P, Mn shares a face with 1 Nb, edges with 2 Nb and 4 Mn, and corners with 10 Nb.", "Against the structure on which the magnetic orders were first compared, the lowest one's relaxation strains the crystal by up to 1.4% and shifts atoms by up to 0.09 Å.", "It has no gap, as the valence and conduction bands overlap, by at least 0.17 eV."]}, "run_times": {"relaxation_and_ground_state": ["The learned potential PET-OMat, first guess at the structure, which DFT may not use (16 atoms): 8 s on 4 vCPUs (AMD EPYC).", "r²SCAN single point, 2 runs (16 atoms): 11 s (48 k-points, spin-polarised) and 17 s (160 k-points, light settings) on 4 vCPUs.", "r²SCAN single point, 21 runs (spin-polarised): from 8 s (16 atoms, 160 k-points, light settings) to 37 s (32 atoms, 96 k-points, light settings) on 16 vCPUs (AMD EPYC), summing to 6.0 min.", "r²SCAN relaxation, 4 runs (spin-polarised): from 23 s (16 atoms, 160 k-points, 6 steps) to 66 s (32 atoms, 96 k-points, 7 steps) on 16 vCPUs (AMD EPYC), summing to 2.6 min.", "r²SCAN single point with band energies, 3 runs (16 atoms, 384 k-points, spin-polarised): from 34 s (bands at 52 k-points) to 40 s (bands at 202 k-points) on 16 vCPUs (AMD EPYC), summing to 1.8 min.", "Together these used 2.8 vCPU-hours."]}}